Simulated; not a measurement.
{"series": "added X (7.9 per nm², or 1/2 for each (1×1) cell of the unreconstructed face), on bare diamond(100), with symmetric dimers (2×1)", "what_changes": "the halogen X", "about": "These values are gathered from the members' own records, and the series may have further members that aren't given here. A pair of members is compared in the methods that have both. The methods disagree on it if two put it in opposite orders, each by more than any stated margin, and it's otherwise too close to tell if one is within that margin. Signs are counted likewise. A percentage is null where the mean size is within the margin. Agreement between methods doesn't show that they're right.", "quantities": [{"quantity": "the mean energy of 1/2 X₂(g) → X(surface), in eV", "methods_and_checks": ["r²SCAN+rVV10, on the lowest structures that a search on learned potentials and DFT's relaxations found. A mean or a change counts from the starting surface. RPBE, rev-vdW-DF2 and HSE06 are single points on the r²SCAN+rVV10 structures and lattice, and of those only rev-vdW-DF2 has dispersion. The cell keeps the untreated lattice, so a modified layer can be strained. Energies have no zero-point, thermal or spin–orbit terms, and none is a barrier. Against measurements, r²SCAN+rVV10 overbound atoms on metals by a mean 12% of their bonds (28% for halogens), where RPBE erred by 5%, and its shifts of levels were off by 38%. Both missed our marks. No binding energy was checked on a semiconductor."], "members": [{"member": "F", "note": "The added atoms lie on the surface, and break none of its back bonds.", "r²SCAN+rVV10": -3.97, "RPBE": -3.48, "rev-vdW-DF2": -3.76, "HSE06": -3.92}, {"member": "Cl", "note": "The added atoms lie on the surface, and break none of its back bonds.", "r²SCAN+rVV10": -2.17, "RPBE": -1.52, "rev-vdW-DF2": -2.03, "HSE06": -1.94}], "agreement": {"margin": 0.03, "all methods": {"on_each_member's_sign": {"agree": 2, "disagree": 0}, "on_each_pair's_order": {"agree": 1, "disagree": 0}}, "RPBE against r²SCAN+rVV10": {"on_each_member's_sign": {"agree": 2, "disagree": 0}, "on_each_pair's_order": {"agree": 1, "disagree": 0}, "mean_difference": 0.57, "mean_absolute_difference_as_percent_of_the_mean_size": 18.6, "mean_absolute_difference_in_changes_between_members_as_percent_of_their_mean_size": 8.9}, "rev-vdW-DF2 against r²SCAN+rVV10": {"on_each_member's_sign": {"agree": 2, "disagree": 0}, "on_each_pair's_order": {"agree": 1, "disagree": 0}, "mean_difference": 0.175, "mean_absolute_difference_as_percent_of_the_mean_size": 5.7, "mean_absolute_difference_in_changes_between_members_as_percent_of_their_mean_size": 3.9}, "HSE06 against r²SCAN+rVV10": {"on_each_member's_sign": {"agree": 2, "disagree": 0}, "on_each_pair's_order": {"agree": 1, "disagree": 0}, "mean_difference": 0.14, "mean_absolute_difference_as_percent_of_the_mean_size": 4.6, "mean_absolute_difference_in_changes_between_members_as_percent_of_their_mean_size": 10.0}}}, {"quantity": "the rise of the vacuum level over the slab's inside, in eV", "methods_and_checks": ["r²SCAN+rVV10, on the lowest structures that a search on learned potentials and DFT's relaxations found. A mean or a change counts from the starting surface. RPBE, rev-vdW-DF2 and HSE06 are single points on the r²SCAN+rVV10 structures and lattice, and of those only rev-vdW-DF2 has dispersion. The cell keeps the untreated lattice, so a modified layer can be strained. Energies have no zero-point, thermal or spin–orbit terms, and none is a barrier. Against measurements, r²SCAN+rVV10 overbound atoms on metals by a mean 12% of their bonds (28% for halogens), where RPBE erred by 5%, and its shifts of levels were off by 38%. Both missed our marks. No binding energy was checked on a semiconductor."], "members": [{"member": "F", "r²SCAN+rVV10": 1.01, "RPBE": 0.88, "rev-vdW-DF2": 0.87, "HSE06": 1.08}, {"member": "Cl", "r²SCAN+rVV10": 0.18, "RPBE": 0.09, "rev-vdW-DF2": -0.01, "HSE06": 0.18}], "agreement": {"margin": 0.03, "all methods": {"on_each_member's_sign": {"agree": 1, "disagree": 0, "too_close_to_tell": 1}, "on_each_pair's_order": {"agree": 1, "disagree": 0}}, "RPBE against r²SCAN+rVV10": {"on_each_member's_sign": {"agree": 2, "disagree": 0}, "on_each_pair's_order": {"agree": 1, "disagree": 0}, "mean_difference": -0.11, "mean_absolute_difference_as_percent_of_the_mean_size": 18.5, "mean_absolute_difference_in_changes_between_members_as_percent_of_their_mean_size": 4.8}, "rev-vdW-DF2 against r²SCAN+rVV10": {"on_each_member's_sign": {"agree": 1, "disagree": 0, "too_close_to_tell": 1}, "on_each_pair's_order": {"agree": 1, "disagree": 0}, "mean_difference": -0.165, "mean_absolute_difference_as_percent_of_the_mean_size": 27.7, "mean_absolute_difference_in_changes_between_members_as_percent_of_their_mean_size": 6.0}, "HSE06 against r²SCAN+rVV10": {"on_each_member's_sign": {"agree": 2, "disagree": 0}, "on_each_pair's_order": {"agree": 1, "disagree": 0}, "mean_difference": 0.035, "mean_absolute_difference_as_percent_of_the_mean_size": 5.9, "mean_absolute_difference_in_changes_between_members_as_percent_of_their_mean_size": 8.4}}}, {"quantity": "the energy to take off CX(g), in eV", "methods_and_checks": ["r²SCAN+rVV10. Each value is one local removal from the lowest structure that a search found, with ligands from within 5 Å. What stays behind was only relaxed, so a value is an upper bound, and can jump by several eV between members with the atom that was within reach and how well its hole heals. All the methods share those structures, so their agreement doesn't make such a jump a trend in etching. None has been checked against a measurement. RPBE, rev-vdW-DF2 and HSE06 are single points on the r²SCAN+rVV10 structures and lattice, and of those only rev-vdW-DF2 has dispersion. The cell keeps the untreated lattice, so a modified layer can be strained. Energies have no zero-point, thermal or spin–orbit terms, and none is a barrier."], "members": [{"member": "F", "note": "Bonds cut: 3 C–C. It had 1 of its 1 ligand already. Its own record lists a doubt.", "r²SCAN+rVV10": 8.33, "RPBE": 7.76, "rev-vdW-DF2": 8.61, "HSE06": 8.67}, {"member": "Cl", "note": "Bonds cut: 3 C–C. It had 1 of its 1 ligand already. Its own record lists a doubt.", "r²SCAN+rVV10": 7.94, "RPBE": 6.88, "rev-vdW-DF2": 8.2, "HSE06": 8.15}], "agreement": {"margin": 0.03, "all methods": {"on_each_member's_sign": {"agree": 2, "disagree": 0}, "on_each_pair's_order": {"agree": 1, "disagree": 0}}, "RPBE against r²SCAN+rVV10": {"on_each_member's_sign": {"agree": 2, "disagree": 0}, "on_each_pair's_order": {"agree": 1, "disagree": 0}, "mean_difference": -0.815, "mean_absolute_difference_as_percent_of_the_mean_size": 10.0, "mean_absolute_difference_in_changes_between_members_as_percent_of_their_mean_size": 125.6}, "rev-vdW-DF2 against r²SCAN+rVV10": {"on_each_member's_sign": {"agree": 2, "disagree": 0}, "on_each_pair's_order": {"agree": 1, "disagree": 0}, "mean_difference": 0.27, "mean_absolute_difference_as_percent_of_the_mean_size": 3.3, "mean_absolute_difference_in_changes_between_members_as_percent_of_their_mean_size": 5.1}, "HSE06 against r²SCAN+rVV10": {"on_each_member's_sign": {"agree": 2, "disagree": 0}, "on_each_pair's_order": {"agree": 1, "disagree": 0}, "mean_difference": 0.275, "mean_absolute_difference_as_percent_of_the_mean_size": 3.4, "mean_absolute_difference_in_changes_between_members_as_percent_of_their_mean_size": 33.3}}}, {"quantity": "the energy to take off CX₂(g), in eV", "methods_and_checks": ["r²SCAN+rVV10. Each value is one local removal from the lowest structure that a search found, with ligands from within 5 Å. What stays behind was only relaxed, so a value is an upper bound, and can jump by several eV between members with the atom that was within reach and how well its hole heals. All the methods share those structures, so their agreement doesn't make such a jump a trend in etching. None has been checked against a measurement. RPBE, rev-vdW-DF2 and HSE06 are single points on the r²SCAN+rVV10 structures and lattice, and of those only rev-vdW-DF2 has dispersion. The cell keeps the untreated lattice, so a modified layer can be strained. Energies have no zero-point, thermal or spin–orbit terms, and none is a barrier."], "members": [{"member": "F", "note": "Bonds cut: 3 C–C and 2 C–F. It had none of its 2 ligands, and took 2 from other atoms.", "r²SCAN+rVV10": 8.27, "RPBE": 7.22, "rev-vdW-DF2": 8.2, "HSE06": 8.35}, {"member": "Cl", "note": "Bonds cut: 3 C–C and 1 C–Cl. It had 1 of its 2 ligands, and took 1 from other atoms. Its own record lists a doubt.", "r²SCAN+rVV10": 8.16, "RPBE": 6.58, "rev-vdW-DF2": 8.42, "HSE06": 8.19}], "agreement": {"margin": 0.03, "all methods": {"on_each_member's_sign": {"agree": 2, "disagree": 0}, "on_each_pair's_order": {"agree": 0, "disagree": 1}}, "RPBE against r²SCAN+rVV10": {"on_each_member's_sign": {"agree": 2, "disagree": 0}, "on_each_pair's_order": {"agree": 1, "disagree": 0}, "mean_difference": -1.31, "mean_absolute_difference_as_percent_of_the_mean_size": 16.0, "mean_absolute_difference_in_changes_between_members_as_percent_of_their_mean_size": 481.8}, "rev-vdW-DF2 against r²SCAN+rVV10": {"on_each_member's_sign": {"agree": 2, "disagree": 0}, "on_each_pair's_order": {"agree": 0, "disagree": 1}, "mean_difference": 0.095, "mean_absolute_difference_as_percent_of_the_mean_size": 2.0, "mean_absolute_difference_in_changes_between_members_as_percent_of_their_mean_size": 300.0}, "HSE06 against r²SCAN+rVV10": {"on_each_member's_sign": {"agree": 2, "disagree": 0}, "on_each_pair's_order": {"agree": 1, "disagree": 0}, "mean_difference": 0.055, "mean_absolute_difference_as_percent_of_the_mean_size": 0.7, "mean_absolute_difference_in_changes_between_members_as_percent_of_their_mean_size": 45.5}}}, {"quantity": "the energy to take off CX₄(g), in eV", "methods_and_checks": ["r²SCAN+rVV10. Each value is one local removal from the lowest structure that a search found, with ligands from within 5 Å. What stays behind was only relaxed, so a value is an upper bound, and can jump by several eV between members with the atom that was within reach and how well its hole heals. All the methods share those structures, so their agreement doesn't make such a jump a trend in etching. None has been checked against a measurement. RPBE, rev-vdW-DF2 and HSE06 are single points on the r²SCAN+rVV10 structures and lattice, and of those only rev-vdW-DF2 has dispersion. The cell keeps the untreated lattice, so a modified layer can be strained. Energies have no zero-point, thermal or spin–orbit terms, and none is a barrier."], "members": [{"member": "F", "note": "Bonds cut: 3 C–C and 4 C–F. It had none of its 4 ligands, and took 4 from other atoms.", "r²SCAN+rVV10": 8.49, "RPBE": 7.6, "rev-vdW-DF2": 8.84, "HSE06": 8.61}, {"member": "Cl", "note": "Bonds cut: 3 C–C and 4 C–Cl. It had none of its 4 ligands, and took 4 from other atoms.", "r²SCAN+rVV10": 9.76, "RPBE": 7.49, "rev-vdW-DF2": 9.98, "HSE06": 9.3}], "agreement": {"margin": 0.03, "all methods": {"on_each_member's_sign": {"agree": 2, "disagree": 0}, "on_each_pair's_order": {"agree": 0, "disagree": 1}}, "RPBE against r²SCAN+rVV10": {"on_each_member's_sign": {"agree": 2, "disagree": 0}, "on_each_pair's_order": {"agree": 0, "disagree": 1}, "mean_difference": -1.58, "mean_absolute_difference_as_percent_of_the_mean_size": 17.3, "mean_absolute_difference_in_changes_between_members_as_percent_of_their_mean_size": 108.7}, "rev-vdW-DF2 against r²SCAN+rVV10": {"on_each_member's_sign": {"agree": 2, "disagree": 0}, "on_each_pair's_order": {"agree": 1, "disagree": 0}, "mean_difference": 0.285, "mean_absolute_difference_as_percent_of_the_mean_size": 3.1, "mean_absolute_difference_in_changes_between_members_as_percent_of_their_mean_size": 10.2}, "HSE06 against r²SCAN+rVV10": {"on_each_member's_sign": {"agree": 2, "disagree": 0}, "on_each_pair's_order": {"agree": 1, "disagree": 0}, "mean_difference": -0.17, "mean_absolute_difference_as_percent_of_the_mean_size": 3.2, "mean_absolute_difference_in_changes_between_members_as_percent_of_their_mean_size": 45.7}}}]}